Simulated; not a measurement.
{"formula": "Ba4IrO6", "space_group": "R-3c", "property": "electric field gradients and quadrupole couplings", "method": {"name": "r²SCAN", "program": "dft", "known_error": "These runs use the DFT code's usual PAW data, as the ground state did."}, "notes": ["The gradients are for atoms at rest. Vzz is the tensor's principal value of largest size. A coupling is the size of eQVzz/h, for the isotope's tabulated quadrupole moment Q (Stone, IAEA, INDC(NDS)-0833, 2021). A site's number counts its element's sites in the structure's order.", "Spin–orbit coupling is left out, which can move the gradients at and beside Ir. In our tests it moved some heavy elements' by next to nothing, and Bi's in Bi₂Se₃ by over half.", "The gradient at Ir depends on how its open d shell is filled, which spin–orbit coupling, left out here, can change. In our tests on four salts of Fe with nearly degenerate d orbitals, the splittings were mostly 1.6 to 3 times too large.", "The remaining notes are on the crystal's structure and ground state.", "The magnetic orders were compared without spin–orbit coupling, which is strong on Ir, and can change which is lowest.", "r²SCAN can choose the wrong magnetic order, or give one to a crystal that really has none."], "caution": "The crystal's structure or ground state is in some doubt; see the notes after the results.", "structure": {"cell": {"a": 10.257, "c": 12.625}, "sites": [["Ba", "6a", 0, 0, 0.25], ["Ba", "18e", 0.3674, 0, 0.25], ["Ir", "6b", 0, 0, 0], ["O", "36f", 0.0219, 0.1764, 0.4065]], "relaxed_in": "r²SCAN", "starting_structure": "a calculated one from the Materials Project"}, "values": {"sites": {"Ba1": {"Vzz_1e21_V_per_m2": -42.5, "asymmetry": 0.01, "isotope": "137Ba", "quadrupole_coupling_size_MHz": 243, "highest_NQR_line_MHz": 121}, "Ba2": {"Vzz_1e21_V_per_m2": -19.0, "asymmetry": 0.24, "isotope": "137Ba", "quadrupole_coupling_size_MHz": 108, "highest_NQR_line_MHz": 54.6}, "Ir": {"Vzz_1e21_V_per_m2": -28.2, "asymmetry": 0.6, "Vzz_axis": "at 80° to its shortest bond (to O)", "isotope": "191Ir", "quadrupole_coupling_size_MHz": 556, "highest_NQR_line_MHz": 294}, "O": {"Vzz_1e21_V_per_m2": 10.3, "asymmetry": 0.13, "isotope": "17O", "quadrupole_coupling_size_MHz": 6.39, "highest_NQR_line_MHz": 1.91}}}, "ground_state": {"method": "r²SCAN", "program": "dft", "energy_above_hull_meV_per_atom": 0, "magnetic_order": "antiferromagnetic"}, "notes_on_the_results": {"notes": ["By Löwdin's projections in the DFT code, Ir's d orbitals hold 7.08 electrons, and dxy + dx²−y² − (dxz + dyz)/2 − dz² is −0.50, with z along the axis of Vzz. These counts move charge from anions to cations, so they compare only between sites with like neighbours, and to about 0.03 electron. A positive imbalance makes Vzz more positive, but uneven p orbitals, which aren't counted, often outweigh it.", "The gradient at Ir is less sure than the known error says.", "The gradients are those of the magnetic state, whose order, uneven filling of the orbitals or slight distortion can give a site a gradient or an asymmetry that the structure's symmetry forbids. Where it makes a site's atoms differ, the largest is given. Vzz runs from +8.8 to +10.3 at O. An NQR line leaves out the hyperfine field of that order, which would split it.", "The remaining notes are on the crystal's structure and ground state.", "A distortion to a lower symmetry strains the crystal by up to 0.7% and shifts atoms by up to 0.04 Å, which is averaged out in the structure that is given.", "Without a U, the gap in r²SCAN of a compound with moments on an open d shell can be several times too narrow.", "We don't give the band gap with spin–orbit coupling, which is in doubt."]}, "run_times": {"this_property": ["r²SCAN single point with electric field gradients (44 atoms, 54 k-points, spin-polarised): 25 s on 16 vCPUs (AMD EPYC).", "r²SCAN single point (44 atoms, 54 k-points, spin-polarised): 80 s on 16 vCPUs (AMD EPYC).", "Together these used 28 vCPU-minutes."]}}